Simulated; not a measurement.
{"formula": "MgGeAs2", "space_group": "I-42d", "property": "core-level binding energy in X-ray photoemission", "of": {"line": "Mg 2p3/2"}, "method": {"name": "HSE06 without the valence electrons' spin–orbit coupling, with a core electron taken out of one atom in a supercell of 64 atoms, and the valence electrons relaxed (ΔSCF)", "program": "dft", "known_error": "In our tests without moments, this calculation in HSE06 missed 25 measured lines of B to Ti by 0.45 eV on average, mostly on the low side."}, "notes": ["The hole leaves the supercell charged. The DFT code adds 0.18 eV for its periodic images, with the electrons' permittivity of 9.7 to 10.6 that it gives in r²SCAN.", "Counted from the valence band's top, an energy tells as much of that top as of the atom's charge, and a spectrum that is counted from the Fermi level would lie higher.", "The energies are the calculation's own, with no measured line to set their scale. In the supercell, the DFT code's search for a lower state of the electrons was off. Satellites, vibrations and surfaces are left out.", "The remaining notes are on the crystal's structure and ground state.", "The gap in r²SCAN is typically 20 to 30% too narrow, by our tests."], "structure": {"cell": {"a": 5.963, "c": 11.097}, "sites": [["Mg", "4a", 0, 0, 0], ["Ge", "4b", 0, 0, 0.5], ["As", "8d", 0.2753, 0.25, 0.125]], "relaxed_in": "r²SCAN", "starting_structure": "a calculated one from the Materials Project"}, "values": {"binding_energy_from_the_valence_band_top_eV": 49.28, "counted_from": "the valence band's top"}, "ground_state": {"method": "r²SCAN", "program": "dft", "energy_above_hull_meV_per_atom": 8, "magnetic_order": "none"}, "notes_on_the_results": {"notes": ["The same calculation in plain r²SCAN gives 50.86 eV. Part of that difference is the core's own, and alike in all of the element's crystals."]}, "run_times": {"this_property": ["HSE06 single point (8 atoms, 72 k-points): 41 s on 16 vCPUs (AMD EPYC).", "r²SCAN DFPT permittivity and Born charges with their ground state (8 atoms, 5×5×5 k-mesh, 8×8×8 non-uniform k-mesh for the field's response in a reduced basis): 3.4 min on 16 vCPUs (Intel Xeon).", "pydefect, image-charge correction: 2 s on 4 vCPUs (Intel Xeon).", "HSE06 ΔSCF core-level binding energy from a ground state and a spin-polarised core-hole run (64 atoms, 9 k-points): 66 min on 32 vCPUs (Intel Xeon).", "r²SCAN single point (8 atoms, 72 k-points): 7 s on 4 vCPUs (AMD EPYC).", "r²SCAN ΔSCF core-level binding energy from a ground state and a spin-polarised core-hole run (64 atoms, 9 k-points): 92 s on 16 vCPUs (AMD EPYC).", "Together these used 37 vCPU-hours."]}}